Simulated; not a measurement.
{"formula": "Ta2AlC", "space_group": "P6_3/mmc", "property": "the optical frequencies, with the atoms that move in each", "method": {"name": "lattice dynamics at Γ, starting from the crystal as relaxed in OFR2", "program": "VASP 6.6.1", "run_in": "OFR2", "as_run": ["VASP calculated the vibrations at Γ from displacements in OFR2, for the relaxed crystal."], "in_general": "The harmonic frequencies at the zone centre of the primitive cell are calculated in the ground state's own method and magnetic order, for a metal or an insulator. They leave out the longitudinal shift, anharmonicity and the rest of the zone, so they can't show that a crystal is stable. Against 15 or more crystals' measurements, r²SCAN's and HSE06's highest frequency was typically 2 or 3% off, more if soft. Our DFT code gives the force constants, or VASP the forces on displaced atoms, from which our own scripts take them. The scripts impose the crystal's symmetry and the acoustic sum rule, and find the modes."}, "notes": ["VASP calculated the vibrations at Γ from displacements in OFR2, for the relaxed crystal."], "values": {"lowest_optical_vibration_at_Γ_in_cm⁻¹": 65, "highest_vibration_at_Γ_without_the_longitudinal_shift_in_cm⁻¹": 663}, "structure": {"cell": {"a": 3.07, "c": 13.885}, "sites": [["Ta", "4f", "1/3", "2/3", 0.5907], ["Al", "2c", "1/3", "2/3", 0.25], ["C", "2a", 0, 0, 0]], "relaxed_in": "OFR2", "starting_structure": "a calculated one from the Materials Project"}, "notes_on_the_results": {"notes": ["Optical vibrations at Γ in cm⁻¹, each with the element that has the largest share of its kinetic energy: 65 (×2, 97% Ta), 96 (97% Ta), 113 (×2, 89% Ta), 130 (×2, 100% Ta), 169 (94% Ta), 191 (×2, 93% Al), 192 (×2, 89% Al), 196 (100% Ta), 342 (94% Al), 356 (93% Al), 635 (97% C), 637 (97% C), 662 (×2, 97% C), 663 (×2, 97% C).", "Each element's frequency in cm⁻¹, if one of its atoms moved in every primitive cell, all in step, with the other atoms held, as a root mean square over sites and directions: Ta 143, Al 247 and C 644. That leaves out the forces between an atom and its own copies, the nearest 3.1 Å away, so an atom that moved alone could be far faster. The root mean square of all the frequencies at Γ, with the three acoustic ones as zero, is 359 cm⁻¹."]}, "run_times": {"this_calculation": ["VASP, OFR2 forces in one displaced cell for Γ phonons, 8 runs (8 atoms, 1,024 k-points): 4.2 to 15 min each on 16 vCPUs, summing to 70 min."]}}